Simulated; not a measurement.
{"formula": "Sb4(P2Se6)3", "space_group": "P2_1/c", "property": "point defect", "of": {"defect": "N on Se's site", "site": ["Se", "4e", 0.1255, 0.1526, 0.0608]}, "method": {"name": "HSE06 supercell at one k-point, with the atoms held where r²SCAN+rVV10 left them after a search in PBEsol, and corrected for its size", "program": "VASP 6.6.1, with our DFT code for the band gap and the permittivities, and pydefect 0.10.1 for the correction", "known_error": "Only two deep acceptors' levels were checked, which were 0.06 and 0.13 eV deeper than measured; it binds localised holes less deeply than our study in r²SCAN, by up to 2 eV in the widest gaps."}, "notes": ["Only the nearest neighbours are listed, so longer bonds may be left out.", "The remaining notes are on the crystal's structure and ground state.", "The gap in r²SCAN+rVV10 is typically 20 to 30% too narrow, by our tests."], "structure": {"cell": {"a": 9.553, "b": 7.49, "c": 22.884, "beta": 113.64}, "sites": [["Sb", "4e", 0.0531, 0.0906, 0.343], ["Sb", "4e", 0.3896, 0.2129, 0.6422], ["P", "4e", 0.0752, 0.0704, 0.1439], ["P", "4e", 0.2472, 0.6491, 0.6856], ["P", "4e", 0.4229, 0.5477, 0.9513], ["Se", "4e", 0.1255, 0.1526, 0.0608], ["Se", "4e", 0.1483, 0.0537, 0.8811], ["Se", "4e", 0.1491, 0.2258, 0.7176], ["Se", "4e", 0.1578, 0.6498, 0.1077], ["Se", "4e", 0.1985, 0.5766, 0.9575], ["Se", "4e", 0.2242, 0.7487, 0.2698], ["Se", "4e", 0.4327, 0.1423, 0.3829], ["Se", "4e", 0.4739, 0.5356, 0.7025], ["Se", "4e", 0.4823, 0.1834, 0.053]], "relaxed_in": "r²SCAN+rVV10", "starting_structure": "a calculated one from the Materials Project"}, "values": {"host_band_gap_eV": 2.07, "stable_charges": [0, -1], "further_charges_may_be_stable": true, "transition_levels": [{"charges": "0/-1", "above_valence_band_eV": 0.18, "below_conduction_band_eV": 1.89}]}, "ground_state": {"method": "r²SCAN+rVV10", "program": "our DFT code", "energy_above_hull_meV_per_atom": 0, "magnetic_order": "none"}, "notes_on_the_results": {"notes": ["Charges from +3 to −1 were calculated, in a supercell of 112 atoms whose images lie 12.1 Å apart. There, at one mean-value k-point, away from Γ, VASP relaxed 19 defect structures with PBEsol, and then, with r²SCAN+rVV10, the best at each charge that the defect held. A relaxation stops, often at its first step in the second functional, once it is predicted to gain under 4 meV more in the first or 8 meV in the second, and that gain is counted. One that runs out of steps may have up to 50 meV left. The size correction (after Kumagai and Oba) uses a static permittivity of 13 to 50 by axis. Of three sites it is on the one that is lowest at a charge of −1, by 0.16 and 0.33 eV in PBEsol. Its other charges were started only there, and on another site its levels may differ. Of the nine sites that Se has, only three were calculated.", "VASP then ran HSE06 on two of the defect's structures and on the perfect cell, with the atoms held. Those are the states that were stable in r²SCAN or might become so, and the hybrid hasn't tested any other charge. The valence-band top is the perfect cell's highest level, moved by r²SCAN's step from its k-point to the true top, and the gap of 2.1 eV is HSE06's by our DFT code. These values leave out spin–orbit coupling, which narrows the ground state's gap by 0.04 eV.", "As the Fermi level rises through the gap, the defect's charge goes from 0 to −1. (0/−1) lies 0.18 eV above the valence-band top and 1.89 eV below the conduction-band bottom. No positive state was found to be stable in the gap (but no starting structure put a second hole into the first one's distortion).", "Counting from the valence-band top, the study from r²SCAN+rVV10's energies, in the same gap, has (0/−1) at 0.24 eV. That study's energy at a charge of 0 isn't plain r²SCAN's, whose self-interaction tends to spread a carrier. The trapped hole's energy is taken from its orbital, as calculated in the same structure without that carrier.", "At a charge of −1, it has 1 P at 1.59 Å and 1 Sb at 2.04 Å, where Se had 1 P at 2.23 Å and 1 Sb at 2.66 Å, and lies 0.5 Å off the site. At a charge of 0, with one unpaired electron and 74% of the atoms' spin on two Se, it has 1 P at 1.57 Å and 1 Sb at 2.03 Å, where Se had 1 P at 2.23 Å and 1 Sb at 2.66 Å, and lies 0.6 Å off the site."]}, "run_times": {"this_property": ["Our DFT code, r²SCAN single point, 2 runs (56 atoms): 18 s (9 k-points) and 47 s (32 k-points) on 16 vCPUs (AMD EPYC).", "Our DFT code, r²SCAN single point with band energies, 4 runs (56 atoms): from 33 s (18 k-points, bands at 4 k-points) to 1.9 min (9 k-points, bands at 32 k-points) on 16 vCPUs, summing to 4.7 min.", "Our DFT code, HSE06 single point with band energies (56 atoms, 4 k-points, bands at 3 k-points): 2.7 h on 32 vCPUs (AMD EPYC).", "Our DFT code, r²SCAN DFPT Γ-point phonons, permittivity and Born charges with their ground state (56 atoms, 12 k-points, 24-point k-mesh for the density and further k-points of its own for the field's response): 22 min on 16 vCPUs (AMD EPYC).", "Our DFT code, r²SCAN DFPT Γ-point phonons with their ground state (56 atoms, 40 k-points): 34 min on 16 vCPUs (AMD EPYC).", "pydefect, finite-size charge corrections, 33 runs: 2 to 7 s each on 4 vCPUs, summing to 1.8 min.", "Its runs, timed or not, include those on the perfect crystal, and the semilocal search for the defect's structures."]}}